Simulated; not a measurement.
{"formula": "Gd2Ru2O7", "space_group": "Fd-3m", "property": "thermal expansion", "method": {"name": "the quasi-harmonic approximation to first order (Grüneisen's relation), by finite displacements in r²SCAN", "program": "The DFT code for the forces and stresses, with our own scripts for the phonons and their sums", "known_error": "In our test of r²SCAN on 31 insulators without moments, mostly simple and all bonded in three dimensions, the mean coefficient near 300 K was typically 9% from the measured one, and nine in ten were within 20%."}, "notes": ["The phonons are frozen waves at 2 special wavevectors, in supercells of up to 88 atoms, with the crystal pulled and pushed by up to 0.8%.", "The modes and the stiffness are kept as at 0 K, so above 300 K a real crystal's coefficient usually rises further than these do.", "The full quasi-harmonic approximation, which lets the crystal soften as it swells and here, as a simplification, takes each frequency as a straight line in the strain, is no surer than the first order.", "The listed modes are at the volume of 0 K, and their Grüneisen parameters are for pressure from all sides. A single mode's is less sure than a group's, above all at a low frequency.", "Left out are defects, melting and other changes of phase, and any anharmonicity beyond the modes' shift with strain.", "The spins are held in their order of 0 K at every temperature, so the change of volume as that order is lost, as in Invar, is left out too, as is their heat capacity.", "A mean coefficient is over the directions, and at one temperature unless a range is named. The bulk moduli are Reuss's bound. Those at 0 and 300 K are the static lattice's at those temperatures' volumes, so they have only the softening that comes from swelling. The modes are grouped by frequency, and their Grüneisen parameters are weighted by heat capacity. Those, the thermal pressures and any compliances are at the volume of 0 K with zero-point motion, and the mean coefficient is the thermal pressure over three times the modulus there.", "The remaining notes are on the crystal's structure and ground state.", "r²SCAN can choose the wrong magnetic order, or give one to a crystal that really has none."], "caution": "The crystal's structure or ground state is in some doubt; see the notes after the results.", "values": {"mean_linear_expansion_at_300_K_1e-6_per_K": 7.6, "mean_linear_expansion_by_temperature_1e-6_per_K": {"100 K": 3.6, "200 K": 6.2, "300 K": 7.6, "400 K": 8.3, "500 K": 8.6, "700 K": 9.0, "1000 K": 9.2, "1300 K": 9.3}, "mean_linear_expansion_from_300_to_1000_K_1e-6_per_K": 8.8, "fully_quasi_harmonic_expansion_at_300_K_1e-6_per_K": 7.9, "mean_gruneisen_parameter_at_300_K": 1.7, "mean_frequency_by_third_of_the_modes_cm-1": {"lowest": 142, "middle": 330, "highest": 536}, "gruneisen_parameter_by_third_of_the_modes": {"lowest": 2.1, "middle": 1.4, "highest": 1.6}, "part_of_mean_expansion_by_third_of_the_modes_1e-6_per_K": {"lowest": 3.7, "middle": 2.1, "highest": 1.8}, "thermal_pressure_at_300_K_MPa_per_K": 4.6, "zero_point_swelling_percent_of_volume": 0.64, "volume_at_300_K_Å3_per_atom": 12.3, "density_at_300_K_g_per_cm3": 7.71, "static_bulk_modulus_GPa": 206, "bulk_modulus_at_0_K_GPa": 201, "bulk_modulus_at_300_K_GPa": 198, "heat_capacity_at_constant_pressure_at_300_K_J_per_K_mol_atoms": 20.0, "specific_heat_at_300_K_J_per_g_K": 0.349, "electrons_part_of_heat_capacity_J_per_K_mol_atoms": 0.1, "calculated_wavevectors": [{"at": "X", "percent_of_zone": 50.0, "modes_as_cm-1_and_gruneisen_parameter": [[66, 4.5], [66, 4.6], [79, 3.1], [81, 2.8], [85, 2.1], [86, 1.9], [111, 1.7], [113, 1.6], [115, 2.9], [116, 2.7], [145, 1.1], [146, 1.1], [173, 2.16], [173, 2.14], [188, 1.2], [191, 1.56], [193, 1.38], [194, 1.1], [198, 1.14], [198, 1.59], [201, 1.23], [201, 1.24], [214, 1.07], [217, 1.41], [261, 1.11], [262, 1.14], [284, 1.32], [286, 1.47], [288, 1.43], [294, 1.43], [296, 1.82], [302, 1.77], [325, 1.46], [331, 1.27], [350, 1.26], [352, 1.35], [374, 1.47], [379, 1.51], [385, 1.2], [389, 1.28], [403, 1.33], [415, 1.41], [418, 1.4], [422, 1.44], [428, 0.91], [429, 0.89], [441, 1.48], [446, 1.44], [447, 1.42], [447, 1.48], [478, 2.36], [489, 2.4], [529, 2.22], [542, 1.89], [553, 1.58], [556, 1.86], [559, 1.31], [566, 1.16], [566, 1.45], [568, 1.6], [584, 1.92], [589, 1.9], [603, 1.76], [608, 1.75], [669, 1.62], [672, 1.61]]}, {"at": "X", "percent_of_zone": 50.0, "modes_as_cm-1_and_gruneisen_parameter": [[65, 4.8], [65, 4.8], [81, 2.8], [81, 2.8], [86, 2.1], [87, 1.6], [111, 1.6], [114, 2.9], [114, 2.9], [116, 1.6], [145, 1.0], [148, 1.1], [172, 2.2], [173, 2.19], [191, 1.44], [191, 1.44], [192, 0.72], [193, 1.18], [193, 1.18], [197, 1.8], [199, 1.25], [199, 1.25], [211, 0.82], [217, 1.62], [265, 1.23], [265, 1.23], [278, 1.41], [278, 1.41], [293, 1.47], [293, 1.47], [304, 1.74], [315, 1.63], [323, 1.6], [337, 1.23], [349, 1.16], [358, 1.33], [370, 1.49], [384, 1.21], [384, 1.21], [384, 1.59], [412, 1.45], [412, 1.45], [420, 1.4], [427, 1.48], [429, 0.85], [429, 0.85], [441, 1.49], [445, 1.43], [445, 1.43], [451, 1.43], [485, 2.34], [510, 2.38], [539, 1.99], [544, 2.01], [544, 2.01], [552, 1.69], [557, 1.27], [563, 1.25], [563, 1.25], [572, 1.48], [583, 1.93], [600, 1.9], [606, 1.74], [606, 1.74], [665, 1.62], [672, 1.61]]}]}, "structure": {"origin_choice": 2, "cell": {"a": 10.233}, "sites": [["Gd", "16c", 0, 0, 0], ["Ru", "16d", 0.5, 0.5, 0.5], ["O", "8a", 0.125, 0.125, 0.125], ["O", "48f", 0.416, 0.125, 0.125]], "relaxed_in": "r²SCAN", "starting_structure": "a calculated one from the Materials Project"}, "ground_state": {"method": "r²SCAN", "program": "dft", "energy_above_hull_meV_per_atom": 0, "magnetic_order": "antiferromagnetic", "kind_of_order_is_decided_in_this_method": false}, "notes_on_the_results": {"notes": ["As a check, a set that samples the zone more coarsely (one special wavevector, in a supercell of 44 atoms) gives a mean coefficient of 7.5 × 10⁻⁶/K and a mean Grüneisen parameter of 1.70, both at 300 K. Both sets were chosen by the learned potential PET-OMat, which gives 9.5 × 10⁻⁶/K for the mean coefficient at 300 K, on a structure that the potential relaxed and DFT didn't.", "In the coarser set of wavevectors, the Grüneisen parameters of the groups of modes differ by up to 0.01, and their mean frequencies by up to 1%.", "No mode at these wavevectors has a negative Grüneisen parameter.", "In DFT the crystal has no imaginary mode at the wavevectors that were calculated for these numbers, near the volume that zero-point motion gives it. The electrons are smeared by 0.25 eV, which can hide an instability that comes from states near the Fermi level. The crystal is stable throughout the zone in the learned potential PET-OMat, on a structure that the potential relaxed and DFT didn't.", "A wavevector is listed more than once where its magnetic state makes waves of that name unlike.", "A separate calculation of its harmonic spectrum, by frozen waves, found no imaginary mode at its own wavevectors.", "The remaining notes are on the crystal's structure and ground state.", "The magnetic order is undecided, since the states that were compared may fill their orbitals differently.", "In its magnetic order, a distortion shifts atoms by up to 0.02 Å, which is averaged out in the structure that is given.", "Without a U, the gap in r²SCAN of a compound with moments on an open d shell can be several times too narrow.", "The ground state leaves out spin–orbit coupling, which is strong on Ru, and can change or remove the moments, and with them the order and any gap."]}, "run_times": {"this_property": ["The learned potential PET-OMat, relaxation, and quasi-harmonic phonons in supercells (22-atom unit cell): 2.8 min on 4 vCPUs (AMD EPYC).", "r²SCAN single point, 74 runs (spin-polarised): from 50 s (44 atoms, 72 k-points, 531 eV cutoff) to 6.6 min (88 atoms, 36 k-points) on 16 vCPUs (AMD EPYC), summing to 3.5 h.", "Together these used 57 vCPU-hours."]}}